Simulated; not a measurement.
{"material": "amorphous SiO₂/largely crystalline HfO₂ with an oxide layer of 75% Dy and 25% Gd", "family": "dipole layers between amorphous silica and largely crystalline hafnia", "design": {"dopant": "Gd", "codopant": "Dy", "share": 75}, "added_cations_1e14_per_cm2": {"Dy": 5.44, "Gd": 1.81}, "method": "Learned potentials made this structure. NEP89 quenched the two films, and PET-MAD relaxed them, and then, with every mass set to 25 u, melted the middle of the stack at 5000 K, held it at 3200 K for 4.5 ps, cooled it to 1400 K in 9 ps and then to 100 K, and relaxed it. r²SCAN in VASP at 420 eV (PAW, Γ point, dipole correction) then relaxed it for up to 12 steps, towards 0.12 eV/Å. Atoms tagged 0 stayed where the potentials put them, and those tagged 2 moved as one body. A threshold shift is the vacuum step of a blank, which is the same stack with a layer of HfO₂, less this stack's. The learned potential is poor for open 4f shells, so it melted Y in place of Dy, and only the DFT relaxation tells the two apart. There Dy is trivalent, with its 4f electrons held in the core, so their levels are left out of the gap. The learned potential is poor for open 4f shells, so it melted Y in place of Gd, and only the DFT relaxation tells the two apart. There Gd is trivalent, with its 4f electrons held in the core, so their levels are left out of the gap. Our DFT code has no PAW file of Eu, Gd or Yb with 4f in the core, so VASP calculated these cells. The undoped ones are our DFT code's.", "check_against_measurements": "This method missed its check: for six elements, differences between mean shifts were 0.32 V off, where 0.25 was allowed and predicting no change gives 0.44. That supports a large change's direction, and not its size. The other quantities are unchecked. Measured with Dy alone, in other stacks: about −0.25 V from a 1 nm cap, of which an unknown share reached the interface (Van Elshocht et al., Journal of Vacuum Science and Technology B 27, 209, 2009). Measured with Gd alone, in other stacks: about −0.35 V from a cap of unknown dose, though +0.11 V without the gate's silicon overlayer (Caraveo-Frescas et al., Applied Physics Letters, 2012).", "limits": "There is no silicon channel, gate metal or fixed charge, and the layer was put at the interface by hand. The potentials have no explicit long-range electrostatics. PET-MAD's energies favour large dipoles more than r²SCAN's do, so it probably exaggerates differences between layers. The slab's free faces can set its gap. The melt's height is fixed by an assumed volume for each oxide, which the added thickness mostly repeats.", "note": "This is one small glass. Its step scatters from glass to glass by 0.6 to 1.2 V, depending on the layer, so only the mean of many is a prediction. A state's shares are of its weight inside VASP's PAW spheres, and another division would give other shares.", "caution": "Some of these results are doubtful; see the notes after them.", "zero_of_the_shifts": "The blank only adds HfO₂ to HfO₂, which should shift nothing, yet its vacuum step lies 0.26 ± 0.05 V from that of the stack with no layer, for an unknown cause. So the zero of these shifts is unsure by about that much, and those from the blank were mostly more negative than the measured ones.", "threshold_shift_of_all_cells_V": {"mean": -0.451, "standard_error": 0.075, "cells": 128, "mean_from_the_stack_with_no_layer": -0.186}, "r2SCAN": {"vacuum_step_hafnia_less_silica_eV": -1.885, "slab_gap_eV": 3.838, "highest_filled_state_shares": {"Si": 0.01, "O": 0.97, "Hf": 0.0, "Dy": 0.01, "Gd": 0.01}, "lowest_empty_state_shares": {"Si": 0.0, "O": 0.14, "Hf": 0.84, "Dy": 0.0, "Gd": 0.02}, "threshold_shift_V": -0.137, "largest_force_left_eV_per_angstrom": 0.096, "dopants": {"Dy": {"effective_coordination_number": 5.51, "oxygen_bond_angstrom": 2.274, "share_of_its_oxygens_on_Si": 0.68, "share_of_its_oxygens_on_Hf": 0.56}, "Gd": {"effective_coordination_number": 5.36, "oxygen_bond_angstrom": 2.302, "share_of_its_oxygens_on_Si": 0.42, "share_of_its_oxygens_on_Hf": 0.67}}, "Si_O_Si_bridges": 36, "oxygens_on_one_Si": 24, "O_O_bonds": 0}, "structure_from_the_learned_potentials": {"cell_angstrom": [10.5, 10.5, 29.0], "elements": "Si O Si O Si O Si Si O O O Si O Si O O O Si O O O O Si O Si O O O O Si O O O O O O Si Si Si Si Si O O O O O Si O O O O O O O O O Si O O O Si Si O O O Si O Si O O Si Si O O Hf Hf O O Hf O Hf O O O O Hf Hf O Hf O Hf O O Hf O O O O O Hf O Hf O O O O Hf O O O O Hf O O Hf O O Hf Hf O O Hf O Hf Hf O Hf O O O Hf O O O Hf O O O O O O Hf Hf O O O O Dy O Dy O O O Gd O Dy Dy O Gd Dy O O Dy O", "tags": "01010000111111011111110110011001001011101000011110000010000101001101001012122112212112211222111221112121111122121111221112221212122122122212122211111111111111111111", "positions_angstrom": [[3.743, 9.258, 7.271], [6.821, 3.135, 12.212], [0.996, 9.025, 6.429], [3.398, 0.392, 13.394], [5.669, 6.847, 7.437], [3.729, 0.395, 7.484], [1.188, 6.043, 6.11], [9.689, 3.949, 5.878], [0.54, 1.527, 13.733], [2.852, 7.93, 12.232], [9.226, 4.129, 12.406], [8.691, 1.262, 9.343], [1.17, 7.616, 10.209], [1.628, 4.196, 10.701], [6.398, 7.084, 8.862], [6.296, 9.708, 10.735], [4.411, 2.853, 13.428], [7.822, 9.377, 11.051], [0.264, 4.559, 9.898], [8.83, 10.381, 10.201], [8.997, 3.829, 15.284], [2.496, 3.199, 9.747], [3.985, 4.706, 6.231], [1.023, 9.54, 13.214], [5.366, 3.838, 12.489], [5.349, 4.508, 5.306], [6.988, 3.467, 7.139], [8.657, 2.576, 10.316], [6.452, 6.549, 16.701], [10.188, 5.199, 8.544], [9.614, 4.097, 7.506], [2.007, 7.228, 14.881], [8.946, 6.193, 8.829], [3.477, 3.138, 6.47], [2.404, 5.548, 11.121], [4.702, 2.614, 8.551], [4.284, 1.491, 14.277], [8.203, 3.052, 16.391], [4.04, 2.692, 10.04], [4.295, 1.884, 7.167], [8.092, 3.752, 11.367], [2.595, 9.152, 6.122], [4.532, 5.652, 7.482], [8.241, 4.316, 5.173], [0.747, 9.041, 8.04], [3.913, 1.292, 10.852], [1.704, 6.938, 11.606], [8.089, 7.758, 10.759], [0.476, 6.598, 12.588], [8.18, 1.117, 6.135], [0.695, 7.567, 5.763], [9.844, 1.242, 8.144], [0.072, 10.287, 5.941], [0.232, 5.026, 5.292], [1.93, 10.094, 10.345], [2.716, 5.594, 5.706], [6.854, 4.629, 5.988], [5.634, 1.477, 6.354], [7.288, 1.22, 8.546], [5.714, 0.942, 14.721], [9.772, 1.103, 6.493], [0.535, 0.064, 14.406], [5.046, 8.304, 6.934], [3.22, 8.6, 8.664], [7.478, 5.104, 10.588], [7.681, 6.51, 9.774], [6.85, 6.189, 6.498], [1.697, 8.867, 9.339], [0.929, 5.877, 7.721], [10.278, 2.436, 5.694], [1.06, 6.699, 16.063], [7.044, 1.832, 7.05], [9.464, 8.25, 20.2], [3.021, 3.053, 21.814], [5.648, 4.949, 17.956], [1.772, 6.545, 23.4], [5.875, 4.799, 23.824], [1.732, 10.187, 15.504], [3.057, 9.909, 19.699], [0.625, 4.796, 23.827], [1.772, 3.047, 23.4], [9.142, 3.29, 17.828], [8.27, 3.046, 21.815], [6.994, 4.84, 19.365], [1.013, 5.054, 16.078], [9.684, 8.295, 22.296], [7.022, 3.047, 23.401], [10.067, 7.31, 15.723], [3.249, 3.159, 19.669], [0.628, 8.296, 23.821], [4.434, 8.299, 22.296], [5.549, 10.049, 22.011], [1.795, 2.318, 18.572], [0.299, 8.384, 18.606], [6.965, 1.556, 19.03], [0.627, 1.298, 23.823], [8.269, 6.55, 21.814], [1.483, 10.124, 18.387], [7.736, 7.969, 14.771], [5.163, 8.352, 17.615], [3.068, 4.801, 23.773], [8.285, 6.45, 19.732], [0.298, 6.544, 22.011], [9.38, 1.358, 20.164], [4.519, 3.247, 18.108], [6.707, 3.647, 16.763], [0.636, 3.795, 17.625], [1.866, 4.791, 19.06], [0.3, 3.048, 22.01], [3.018, 10.046, 21.813], [9.244, 9.369, 17.772], [9.685, 4.795, 22.297], [4.315, 8.342, 19.907], [4.23, 4.91, 20.19], [3.047, 8.788, 14.184], [1.568, 7.18, 17.56], [8.319, 1.301, 23.772], [1.771, 10.046, 23.398], [8.201, 7.837, 16.799], [3.899, 1.267, 20.183], [4.942, 8.691, 13.329], [9.685, 1.298, 22.297], [5.876, 1.297, 23.826], [7.02, 6.548, 23.399], [8.272, 2.957, 19.715], [3.069, 8.297, 23.771], [2.916, 6.485, 19.574], [3.069, 1.299, 23.766], [4.148, 10.218, 17.912], [8.316, 4.798, 23.769], [4.434, 4.799, 22.297], [9.424, 4.735, 20.198], [8.32, 8.298, 23.773], [8.269, 10.049, 21.815], [2.159, 1.017, 16.963], [5.548, 3.048, 22.012], [3.019, 6.548, 21.814], [5.877, 8.3, 23.823], [4.26, 6.472, 18.064], [0.296, 10.046, 22.011], [7.029, 7.897, 18.863], [4.437, 1.297, 22.295], [7.023, 10.048, 23.402], [5.548, 6.55, 22.009], [3.665, 1.72, 15.797], [4.32, 8.224, 15.789], [6.705, 9.477, 16.814], [9.725, 8.056, 13.554], [1.773, 8.156, 19.998], [4.327, 9.587, 11.304], [9.639, 10.005, 14.92], [1.372, 3.301, 12.022], [7.872, 1.487, 16.201], [0.127, 3.766, 13.906], [9.399, 6.69, 18.106], [5.745, 1.445, 17.107], [1.794, 1.139, 11.851], [4.696, 3.825, 10.992], [8.054, 10.118, 19.473], [7.494, 10.28, 14.657], [5.478, 5.256, 13.228], [8.248, 9.547, 12.61], [5.782, 6.991, 14.445], [0.889, 2.365, 16.275]]}, "structure_after_r2SCAN": {"cell_angstrom": [10.5, 10.5, 29.0], "elements": "Si O Si O Si O Si Si O O O Si O Si O O O Si O O O O Si O Si O O O O Si O O O O O O Si Si Si Si Si O O O O O Si O O O O O O O O O Si O O O Si Si O O O Si O Si O O Si Si O O Hf Hf O O Hf O Hf O O O O Hf Hf O Hf O Hf O O Hf O O O O O Hf O Hf O O O O Hf O O O O Hf O O Hf O O Hf Hf O O Hf O Hf Hf O Hf O O O Hf O O O Hf O O O O O O Hf Hf O O O O Dy O Dy O O O Gd O Dy Dy O Gd Dy O O Dy O", "tags": "01010000111111011111110110011001001011101000011110000010000101001101001012122112212112211222111221112121111122121111221112221212122122122212122211111111111111111111", "positions_angstrom": [[3.743, 9.258, 7.271], [6.757, 3.098, 12.139], [0.996, 9.025, 6.429], [3.19, 0.444, 13.278], [5.669, 6.847, 7.437], [3.729, 0.395, 7.484], [1.188, 6.043, 6.11], [9.689, 3.949, 5.878], [0.351, 1.485, 13.54], [2.808, 7.932, 12.154], [9.163, 4.173, 12.322], [8.689, 1.235, 9.324], [1.136, 7.6, 10.16], [1.616, 4.2, 10.672], [6.398, 7.084, 8.862], [6.215, 9.626, 10.461], [4.315, 2.895, 13.317], [7.716, 9.363, 10.901], [0.244, 4.549, 9.891], [8.806, 10.307, 10.098], [8.765, 3.972, 15.074], [2.452, 3.17, 9.714], [3.985, 4.706, 6.231], [0.846, 9.492, 13.021], [5.317, 3.844, 12.4], [5.349, 4.508, 5.306], [6.988, 3.467, 7.139], [8.663, 2.519, 10.326], [6.311, 6.594, 16.469], [10.188, 5.199, 8.544], [9.614, 4.097, 7.506], [1.982, 7.242, 14.71], [8.946, 6.193, 8.829], [3.477, 3.138, 6.47], [2.402, 5.552, 11.063], [4.702, 2.614, 8.551], [4.073, 1.541, 14.143], [7.975, 3.125, 16.128], [4.007, 2.698, 10.008], [4.295, 1.884, 7.167], [8.042, 3.725, 11.312], [2.595, 9.152, 6.122], [4.532, 5.652, 7.482], [8.241, 4.316, 5.173], [0.747, 9.041, 8.04], [3.893, 1.31, 10.83], [1.662, 6.92, 11.556], [8.06, 7.72, 10.784], [0.419, 6.572, 12.507], [8.18, 1.117, 6.135], [0.695, 7.567, 5.763], [9.844, 1.242, 8.144], [0.072, 10.287, 5.941], [0.232, 5.026, 5.292], [1.928, 10.091, 10.292], [2.716, 5.594, 5.706], [6.854, 4.629, 5.988], [5.634, 1.477, 6.354], [7.288, 1.22, 8.546], [5.45, 0.923, 14.651], [9.772, 1.103, 6.493], [0.318, 0.011, 14.188], [5.046, 8.304, 6.934], [3.22, 8.6, 8.664], [7.42, 5.056, 10.511], [7.664, 6.481, 9.755], [6.85, 6.189, 6.498], [1.69, 8.848, 9.32], [0.929, 5.877, 7.721], [10.278, 2.436, 5.694], [0.942, 6.75, 15.814], [7.044, 1.832, 7.05], [9.318, 8.274, 19.885], [2.831, 3.099, 21.477], [5.454, 4.995, 17.706], [1.582, 6.591, 23.063], [5.686, 4.846, 23.487], [1.511, 10.212, 15.313], [2.926, 9.963, 19.377], [0.436, 4.842, 23.49], [1.583, 3.094, 23.063], [8.901, 3.334, 17.568], [8.081, 3.093, 21.478], [6.826, 4.888, 19.082], [0.847, 5.11, 15.893], [9.494, 8.342, 21.959], [6.833, 3.094, 23.064], [9.967, 7.37, 15.435], [3.04, 3.23, 19.359], [0.438, 8.342, 23.484], [4.245, 8.346, 21.959], [5.36, 10.095, 21.674], [1.541, 2.436, 18.298], [0.165, 8.459, 18.328], [6.748, 1.621, 18.764], [0.438, 1.344, 23.486], [8.08, 6.597, 21.477], [1.33, 10.218, 18.129], [7.589, 7.947, 14.516], [5.056, 8.368, 17.384], [2.879, 4.847, 23.435], [8.138, 6.481, 19.415], [0.108, 6.59, 21.674], [9.189, 1.419, 19.845], [4.308, 3.308, 17.826], [6.475, 3.698, 16.517], [0.37, 3.928, 17.454], [1.674, 4.877, 18.812], [0.11, 3.094, 21.673], [2.829, 10.093, 21.476], [9.121, 9.387, 17.474], [9.495, 4.842, 21.96], [4.153, 8.362, 19.654], [4.054, 4.962, 19.866], [2.937, 8.846, 14.022], [1.417, 7.237, 17.323], [8.13, 1.347, 23.435], [1.581, 10.092, 23.06], [8.09, 7.85, 16.502], [3.7, 1.337, 19.853], [4.873, 8.835, 13.166], [9.495, 1.344, 21.96], [5.687, 1.344, 23.489], [6.831, 6.595, 23.062], [8.047, 2.996, 19.418], [2.88, 8.344, 23.434], [2.739, 6.558, 19.268], [2.879, 1.346, 23.428], [4.09, 10.211, 17.692], [8.127, 4.845, 23.432], [4.245, 4.845, 21.96], [9.28, 4.759, 19.859], [8.13, 8.344, 23.435], [8.079, 10.096, 21.478], [1.815, 1.154, 16.684], [5.359, 3.094, 21.675], [2.83, 6.594, 21.477], [5.688, 8.347, 23.486], [4.092, 6.526, 17.776], [0.106, 10.093, 21.674], [6.882, 7.901, 18.625], [4.247, 1.344, 21.958], [6.833, 10.094, 23.064], [5.359, 6.596, 21.672], [3.367, 1.824, 15.613], [4.21, 8.301, 15.579], [6.623, 9.455, 16.586], [9.513, 8.033, 13.264], [1.631, 8.233, 19.707], [4.271, 9.62, 11.152], [9.417, 9.977, 14.703], [1.36, 3.32, 11.995], [7.658, 1.559, 15.924], [0.057, 3.769, 13.858], [9.27, 6.702, 17.804], [5.507, 1.518, 16.895], [1.688, 1.166, 11.73], [4.658, 3.864, 10.908], [7.852, 10.151, 19.128], [7.271, 10.3, 14.45], [5.436, 5.269, 13.107], [8.044, 9.636, 12.456], [5.638, 7.042, 14.24], [0.569, 2.502, 16.035]]}, "notes_on_the_results": {"known_limit": "Where our DFT code holds a lanthanide's 4f shell in the core, it uses pslibrary's PAW files with an added f projector. That projector was set by agreement with VASP, so a repeat in VASP isn't wholly independent. "}, "run_times": ["melt and quench of 2 cells with the learned potential PET-MAD, 64 runs (164 atoms): 3,601 to 6,739 s each on 4 vCPUs (AMD EPYC).", "r²SCAN relaxation in VASP, 128 runs (164 atoms): 1,107 to 6,938 s each on 16 vCPUs (AMD EPYC, Intel Xeon).", "HSE06 single point in VASP, 4 runs (164 atoms): 1,391 to 2,169 s each on 16 vCPUs (AMD EPYC, Intel Xeon)."]}